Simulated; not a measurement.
{"formula": "Ba2PbUO6", "space_group": "Fm-3m", "property": "Seebeck coefficient against doping and temperature", "of": {"carriers": "electrons"}, "method": {"name": "Boltzmann equation at a constant relaxation time, on r²SCAN's bands with spin–orbit coupling", "program": "The DFT code and BoltzTraP2 26.3.1", "known_error": "In our only tests with gaps over 1 eV in r²SCAN, on three oxides and TiCoSb, whose gaps reach 2.2 eV, it fell short of all 14 measured coefficients, typically by a third."}, "notes": ["Each mass is that of one parabolic band with as many electrons and the same conductivity or Seebeck coefficient. Those are of the electrons alone, and count the undoped crystal's own among them.", "While one sign of carrier conducts, the coefficient depends on how the relaxation time changes with energy, and not on its length. The second set of values has scattering in proportion to the density of states, which in doped crystals missed measurements by more, nearly always falling short, and sometimes had the wrong sign.", "Doping only moves the Fermi level in the static crystal's bands, which is crude at 10²¹ per cm³. Phonon drag and polarons are left out, and whether the crystal can be so doped or so heated isn't calculated.", "The remaining notes are on the crystal's structure and ground state.", "Where empty 5f levels set the gap, that in r²SCAN can be far narrower than a hybrid functional's, and we haven't tested it against measurement.", "With spin–orbit coupling a gap in r²SCAN is usually too narrow, so it needn't be nearer the real one than the gap without."], "caution": "Some of these results are doubtful; see the notes after them.", "structure": {"cell": {"a": 8.961}, "sites": [["Ba", "8c", 0.25, 0.25, 0.25], ["Pb", "4a", 0, 0, 0], ["U", "4b", 0.5, 0.5, 0.5], ["O", "24e", 0.2686, 0, 0]], "relaxed_in": "r²SCAN", "starting_structure": "a calculated one from the Materials Project"}, "values": {"net_doping_per_cm3": [1e+18, 1e+19, 1e+20, 1e+21], "seebeck_coefficient_microvolt_per_K": {"300 K": [-804, -606, -407, -201], "600 K": [565, -565, -406, -201], "900 K": [716, 780, 107, -217]}, "seebeck_coefficient_with_scattering_by_density_of_states_microvolt_per_K": {"300 K": [-812, -613, -414, -210], "600 K": [1154, -206, -413, -213], "900 K": [748, 834, 747, -432]}, "conductivity_over_relaxation_time_1e18_per_ohm_m_s": {"300 K": [4.8e-05, 0.00048, 0.0048, 0.044], "600 K": [7.4e-05, 0.00025, 0.0024, 0.022], "900 K": [0.026, 0.0093, 0.0027, 0.015]}, "undoped_seebeck_coefficient_microvolt_per_K": {"600 K": 1011, "900 K": 705}, "undoped_seebeck_coefficient_with_scattering_by_density_of_states_microvolt_per_K": {"600 K": 1004, "900 K": 736}, "undoped_conductivity_over_relaxation_time_1e18_per_ohm_m_s": {"600 K": 0.00071, "900 K": 0.03}, "undoped_carriers_of_each_sign_per_cm3": {"600 K": 7.1e+16, "900 K": 3.4e+18}, "fermi_level_above_the_conduction_band_bottom_eV": {"300 K": [-0.23, -0.17, -0.11, -0.05], "600 K": [-0.47, -0.35, -0.23, -0.11], "900 K": [-0.6, -0.53, -0.35, -0.17]}, "conductivity_mass_in_electron_masses": {"300 K": [590, 590, 590, 640], "600 K": [1200, 1200, 1200, 1300], "900 K": [1700, 1700, 1700, 1800]}, "seebeck_mass_in_electron_masses": {"300 K": [11, 11, 11, 9.7], "600 K": [5.6, 5.5, 5.5, 4.9], "900 K": [4.3, 4.3, 4.3, 4.0]}, "highest_power_factor_over_relaxation_time_1e10_W_per_m_K2_s": {"300 K": 0.18, "600 K": 0.09, "900 K": 0.073}, "doping_at_that_power_factor_per_cm3": {"300 K": 1e+21, "600 K": 1e+21, "900 K": 1e+21}, "seebeck_coefficient_at_that_power_factor_microvolt_per_K": {"300 K": -205, "600 K": -205, "900 K": -217}, "gap_of_these_bands_eV": 1.1}, "ground_state": {"method": "r²SCAN", "program": "dft", "energy_above_hull_meV_per_atom": 115, "magnetic_order": "none"}, "notes_on_the_results": {"notes": ["The undoped crystal's own electrons and holes change the coefficient by 10 μV/K or more up to 10¹⁹ per cm³ at 600 K and up to 10²⁰ at 900 K, and the second set's often at heavier doping and lower temperature too. Those values, of which some even have their sign reversed, hang on the gap, and on giving electrons and holes the same relaxation time. r²SCAN usually makes a gap too narrow. HSE06 gives these bands a gap of 2.46 eV.", "The electrons are so heavy that they may hop rather than move in bands, which the calculation assumes.", "The bands have a gap of 1.10 eV, against a gap of 1.21 eV without spin–orbit coupling. r²SCAN puts empty f bands too low and filled ones too high, so these results would be unreliable if the narrow f bands of U lay near a band edge, which this calculation doesn't tell.", "Within 0.3 eV of their bottom, the conduction bands have minima at X (one valley). Valleys with a barrier of under 15 meV between them count as one. Where two bands cross, the interpolation can make the crossing look like a valley.", "The electrons are so heavy that their band is probably the f band of U, so these values are unreliable.", "The sums count the calculated bands' states within 1.2 eV of the band edges, with BoltzTraP2's limit on the Fermi function's argument (fd._FD_XMAX) set to 60. For the second set, our script finds the mean squared velocity at each energy in bins of 0.005 meV, on up to eight randomly shifted k-meshes.", "BoltzTraP2 interpolated the bands from 50 k-points that symmetry leaves distinct, and misses further points near the edges by about 1 meV. As a check, the sums were repeated with those further points in the interpolation, with other random shifts. That changes the given tables of Seebeck coefficients and conductivities by 5% or less, with a coefficient's size taken as at least 86 μV/K and at most 500.", "The undoped values hang on the gap, and the coefficient above all on the assumption that electrons and holes have the same relaxation time. At 600 K they hold only for a perfect crystal, since a real one's defects can outnumber so few carriers. At 300 K so few carriers cross the gap that they aren't given.", "The highest power factor is sought among the dopings of 10¹⁷ to 10²¹ per cm³ that give the coefficient the carriers' own sign, and leave the Fermi level within 0.5 eV of the gap. At 900 K it is still rising at one of those limits."]}, "run_times": {"this_property": ["r²SCAN+SOC single point with band energies, 2 runs (10 atoms, 4×4×4 k-mesh): 5 s (bands at 16 k-points) and 10 s (bands at 74 k-points) on 16 vCPUs (AMD EPYC).", "BoltzTraP2, band interpolation and Boltzmann transport, 2 runs (10 atoms, 6 bands): 13 s (90 irreducible k-points) and 14 s (50 irreducible k-points) on 4 vCPUs (AMD EPYC).", "BoltzTraP2, band interpolation and search for valleys (10 atoms, 6 bands, 50 irreducible k-points): 3 s on 4 vCPUs (AMD EPYC).", "Together these used 6.0 vCPU-minutes."]}}